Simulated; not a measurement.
{"what": "the O 1s and Ga 2p XPS lines at a defect", "defect": "a vacancy of N", "passivant": "O", "place": "1.3 Å into the GaN from interface 1, the Ga face, (0001), of GaN under SiO₂", "stack": "SiO₂ on the polar faces of GaN", "series": ["XPS lines: the passivants of one N vacancy (at N133, a vacancy of N) in a stack of SiO₂ on the polar faces of GaN, by the passivant"], "model": "The clean cell has 266 atoms and is 11.5 × 11.5 Å in the plane. It repeats 12 Å of GaN and 13 Å of amorphous SiO₂, with no vacuum. In the plane the GaN has r²SCAN's lattice constant (a = 3.184 Å). The film is one small, fully bonded network of about 2.3 g/cm³, which stands in for the glass. Interface 1 has 12 Ga–O bonds to the film. Interface 2 has seven N–Si and four N–Ga bonds to the film, with four Ga atoms in the film beside it. Both faces' bonding was chosen by counting electrons, to fill every bond and to offset the crystal's polarisation. The cell has one threefold Ga atom and three threefold O atoms. The cell is one of 48 networks that were annealed by switching bonds under a model of springs, with six H atoms on chosen sorts of site. The learned potential PET-MAD relaxed the lowest, and r²SCAN chose among eight for a low energy, a clean gap, a small field in the channel and a usual density. The cell was aged until 47 anneals and pushes with PET-MAD proposed nothing that r²SCAN put 0.01 eV lower. r²SCAN then relaxed its atoms and its period. A real interface has many local structures, and this is only one.", "method": "XPS binding energies by ΔSCF in VASP 6.6.1, with plane waves to 420 eV and PAW potentials, in the screened hybrid HSE06, the meta-GGA r²SCAN and the GGA PBEsol, each self-consistent. A binding energy is the total energy with one core electron taken from one atom, less the ground state's, with the atoms held. The valence electrons relax about the hole. The hole is spherical and has no spin, and the other core electrons are frozen, so there are no multiplets, spin–orbit splittings, satellites or widths. The structures were relaxed beforehand in our DFT code's HSE06. The runs have the one k-point (¼, ¼, ¼). The electron leaves the cell, and the hole's periodic images are removed by this study's own solution of Komsa and Pasquarello's model, with the layers' calculated optical permittivities. That leaves a lone hole at its nearest interface, with the thick layer on each side going on for ever, and with any layer of under 8.5 Å between them as it is. No layer has free carriers. The defect has the lowest form that a search found near its site, from starts that were built by rule or proposed by learned potentials. It's named as it was built, and its bonds show what it became. Only a few of the added and near atoms have a hole. Most near ones were picked for a bond to an added atom or for the largest change of their potential in our DFT code, so they aren't typical. Each charge has the spin that a search for lower electronic states found in our DFT code, and keeps it with the hole. Of the charges that stayed at the defect, those given are up to three that HSE06 has lowest as the Fermi level crosses the gap of GaN, with the one at its top, and the neutral one of a bare O vacancy. None under −4 was tried, and those over +4 only for some impurities and added protons. The defect's own images are removed by that model too, with static permittivities, and its cell is lined up with the clean stack at the far atoms. The PAW files are Ga_d, H, N, O and Si_GW. VASP's warning from BRMIX comes once, as a charged cell's run starts from neutral atoms' densities, and is harmless there. Where mixing didn't settle, a run went on by direct minimisation, and any error from FEXCP is that first try's.", "known_errors": "Against measurements, this study's HSE06 values (r²SCAN's at metals) were off on average by 0.32 eV (28.4%) in 55 shifts of atoms at interfaces or defects (with the right sign in 50 of the 51 of 0.3 eV or more), 0.33 eV (12.1%) in 16 shifts between layers (with the right sign in 16 of the 16 of 0.3 eV or more) and 0.42 eV (42% of a typical shift of 1 eV) in 38 lines counted from another element's or from a metal's Fermi level. Our marks are 25% with nine right signs in ten for each of the first two groups, and 0.5 eV for the third. By those, the first misses. Without GeO₂'s values, whose miss led us to change Ge's PAW file, the first group was 0.29 eV (26.6%) off, and the first misses. 49 more measured values have no calculated one. A measured peak's assignment to a bonding is itself often inferred, and some were measured on another shell, as Ga's and Ge's 3d. Of the shifts in the first two groups, O's 12 were 0.50 eV (32.1%) off; Ga's 6 were 0.39 eV (55%) off, too small. As a test of the frozen core, HSE06's shifts between gas molecules were set against all-electron ΔSCF in PySCF: O 1s was, on average over 15 shifts, 0.02 eV (1%) off; Ga 2p was, on average over 2 shifts, 0.08 eV (5%) too large. In r²SCAN, a cell of twice the area moved six shifts in three clean stacks by up to 0.04 eV (4% of a shift of 1 eV), and a 4 × 4 mesh of k-points by up to 0.01. A shift between two layers includes this model's interface dipole. Its error can only be judged from the band offsets, which have the functional's own error too. In our DFT code's HSE06 its barrier for holes from GaN into amorphous SiO₂, at its (0001) face, is 1.16 eV (53%) under the median of 4 laboratories' measurements, which span 1.4 eV. In our DFT code's HSE06 its barrier for holes from GaN into amorphous SiO₂, at its (000-1) face, is 1.60 eV (60%) under the median of 2 laboratories' measurements, which span 1.1 eV. Over this study's defects the size checks average 0.02, 0.03 and 0.07 eV at charges 0, ±1 and ±2 (about 9, 3 and 6% of the initial-state changes), though far-reaching forms have none. At ±3 and ±4, where few have one, the correction for the defect's images averages 0.4 eV (25%). No higher charge has one, so those are the least sure. ", "notes": ["An unpaired electron splits the lines of the atoms that it lies on, and the values are of the mean.", "No value is given where the hole pulls an empty level under the filled ones, and draws electrons into it, which sudden photoemission need not do. That is so in PBEsol for Ga149 in charge 0."], "conventions": "A shift is positive where the binding energy is higher, and counts from a layer's mean line in the clean stack: O 1s from that of the amorphous SiO₂ and Ga 2p from that of the GaN. A mean line is that of the layer's regular inner atoms, with their mean initial state and the mean screening of up to three of them. A shift's initial-state part is that of the core's Kohn–Sham level in the ground state, and its final-state part is the rest, which comes from how the hole is screened. Each binding energy is calculated as a difference from the same line in a gas, and put on an absolute scale by the measured O 1s at 539.9 eV in H₂O (as given in Huang, J. Chem. Theory Comput., 20, 7990, 2024). A shift uses no measured value. The valence edge of GaN is its bulk's, at the layer's middle in the clean stack, in each functional's own bands, and a crystal's includes spin–orbit coupling. Its distance from this cell's last filled level is our DFT code's, with r²SCAN's for PBEsol. A measurement from the Fermi level is higher by that level's height over the edge. An IAO charge is an atom's charge in our DFT code's intrinsic atomic orbitals, in HSE06, without the hole. Atoms keep their numbers in the clean stack. A depth counts from the plane that divides two layers, which an interface's own atoms can lie on either side of. Interface 1 is the Ga face, (0001), of GaN under SiO₂. Interface 2 is the N face, (000-1), of GaN under SiO₂. Added atoms follow the last. A change is an atom's binding energy with the defect, less its own in the clean stack. Places in Å count from the defect's centre, with z across the layers.", "mean_lines_of_the_clean_stack": [{"line": "Ga 2p", "layer": "GaN", "inner_atoms": 45, "of_which_a_hole_counts_in_the_mean": 1, "shift_eV": "the zero", "Ga 2p binding energy from the valence edge of GaN, less that of gaseous GaCl₃ from the vacuum, eV": {"HSE06": -11.11, "r²SCAN": -10.52, "PBEsol": -10.16}, "standard_deviation_of_their_initial_state_shifts_in_PBEsol_eV": 0.11, "slope_of_the_layer's_initial_state_shifts_along_z_in_PBEsol_eV_per_nm": -0.02, "part of the line that is screening by the other layers, in the continuum model, eV": 0.05}, {"line": "O 1s", "layer": "amorphous SiO₂", "inner_atoms": 36, "of_which_a_hole_counts_in_the_mean": 3, "shift_eV": "the zero", "O 1s binding energy from the valence edge of GaN, eV": {"HSE06": 529.62, "r²SCAN": 530.25, "PBEsol": 530.56}, "standard_deviation_of_their_initial_state_shifts_in_PBEsol_eV": 0.16, "slope_of_the_layer's_initial_state_shifts_along_z_in_PBEsol_eV_per_nm": 0.08, "part of the line that is screening by the other layers, in the continuum model, eV": -0.13}], "the_same_atoms_in_the_clean_stack": [{"atom": "Ga149", "place": "0.8 Å into the GaN from interface 1", "bonds_angstrom": {"N123": 1.903, "N133": 1.93, "N135": 1.986, "O152": 2.104}, "iao_charge": 0.98, "Ga 2p shift, eV": {"HSE06": 0.71, "r²SCAN": 0.63, "PBEsol": 0.59}, "parts_of_PBEsol's_shift_eV": {"initial_state": 0.37, "final_state": 0.22}}, {"atom": "O152", "place": "0.6 Å into the amorphous SiO₂ from interface 1", "bonds_angstrom": {"Si201": 1.635, "Ga148": 1.943, "Ga149": 2.104}, "bond_angles_degrees": [90, 121, 127], "iao_charge": -0.81, "O 1s shift, eV": {"HSE06": -0.69, "r²SCAN": -0.75, "PBEsol": -0.71}, "parts_of_PBEsol's_shift_eV": {"initial_state": 0.58, "final_state": -1.29}}], "with_the_defect": [{"charge": "+1", "net_spin_moment_mu_B": 0, "Fermi levels at which our DFT code's HSE06 has it lowest of the charges that stayed at the defect, in eV over the valence edge of GaN where that layer comes nearest, in a gap of 3.21 eV": [0.0, 2.79], "place": "1.3 Å into the GaN from interface 1", "new_bonds_angstrom": {"Ga118–O267": 2.06, "Ga146–O267": 2.09, "Ga147–O267": 2.07, "Ga149–O267": 2.0}, "atoms_with_a_hole": [{"atom": "O267", "which": "added", "place": "1.3 Å into the GaN from interface 1", "bonds_angstrom": {"Ga149": 2.0, "Ga118": 2.059, "Ga147": 2.067, "Ga146": 2.087}, "iao_charge": -0.71, "O 1s shift, eV": {"HSE06": 0.67, "r²SCAN": 0.58, "PBEsol": 0.54}, "parts_of_PBEsol's_shift_eV": {"initial_state": 2.61, "final_state": -2.07}}, {"atom": "Ga149", "which": "bonded to the added O", "place": "0.8 Å into the GaN from interface 1", "bonds_angstrom": {"N123": 1.89, "N135": 1.948, "O152": 1.981, "O267": 2.0}, "iao_charge": 1.04, "Ga 2p shift, eV": {"HSE06": 1.67, "r²SCAN": 1.55, "PBEsol": 1.44}, "parts_of_PBEsol's_shift_eV": {"initial_state": 1.13, "final_state": 0.31}, "change_eV": {"HSE06": 0.97, "r²SCAN": 0.92, "PBEsol": 0.85}, "parts_of_PBEsol's_change_eV": {"initial_state": 0.76, "final_state": 0.09}}, {"atom": "O152", "which": "3.0 Å from the defect's centre", "place": "0.6 Å into the amorphous SiO₂ from interface 1", "bonds_angstrom": {"Si201": 1.645, "Ga149": 1.981, "Ga148": 1.996}, "bond_angles_degrees": [92, 120, 132], "iao_charge": -0.8, "O 1s shift, eV": {"HSE06": 0.1, "r²SCAN": 0.01, "PBEsol": 0.0}, "parts_of_PBEsol's_shift_eV": {"initial_state": 1.32, "final_state": -1.32}, "change_eV": {"HSE06": 0.79, "r²SCAN": 0.76, "PBEsol": 0.72}, "parts_of_PBEsol's_change_eV": {"initial_state": 0.74, "final_state": -0.02}}], "near_atoms_angstrom": {"O267": [0.0, 0.0, 0.0], "Ga149": [1.89, 0.33, 0.55], "Ga118": [0.0, 0.0, -2.06], "Ga147": [-1.32, 1.4, 0.75], "Ga146": [-0.53, -1.92, 0.62], "O152": [2.04, -1.15, 1.86], "O247": [-0.37, -1.84, 2.39], "N131": [-3.02, 0.76, 0.07], "N135": [2.25, 2.19, 0.1], "N101": [-0.49, -1.78, -2.58], "N134": [-0.77, 3.08, -0.05], "N130": [0.84, -3.07, -0.09], "N102": [-1.32, 1.27, -2.61], "O241": [-1.06, 1.65, 2.52], "N104": [1.75, 0.51, -2.65], "N128": [-2.31, -2.32, 0.09], "N123": [3.18, -0.77, -0.3]}, "PBEsol's initial-state changes of the near atoms' lines, with no hole, eV": {"Ga149 2p": 0.76, "Ga118 2p": 0.76, "Ga147 2p": 0.87, "Ga146 2p": 0.88, "O152 1s": 0.74, "O247 1s": 0.71, "N131 1s": 0.56, "N135 1s": 0.56, "N101 1s": 0.51, "N134 1s": 0.5, "N130 1s": 0.62, "N102 1s": 0.49, "O241 1s": 0.67, "N104 1s": 0.49, "N128 1s": 0.53, "N123 1s": 0.45}}, {"charge": "0", "net_spin_moment_mu_B": 1, "hirshfeld_spins_in_dft's_HSE06": {"N135": 0.1, "Ga149": 0.53}, "Fermi levels at which our DFT code's HSE06 has it lowest of the charges that stayed at the defect, in eV over the valence edge of GaN where that layer comes nearest, in a gap of 3.21 eV": [2.8, 3.03], "place": "1.4 Å into the GaN from interface 1", "new_bonds_angstrom": {"Ga118–O267": 1.98, "Ga146–O267": 2.03, "Ga147–O267": 2.0, "Ga149–O267": 2.22}, "broken_bonds_angstrom": {"Ga149–O152": 3.03}, "atoms_with_a_hole": [{"atom": "O267", "which": "added", "place": "1.4 Å into the GaN from interface 1", "bonds_angstrom": {"Ga118": 1.976, "Ga147": 1.998, "Ga146": 2.025, "Ga149": 2.218}, "iao_charge": -0.71, "O 1s shift, eV": {"HSE06": -0.19, "r²SCAN": -0.24, "PBEsol": -0.23}, "parts_of_PBEsol's_shift_eV": {"initial_state": 1.89, "final_state": -2.12}}, {"atom": "Ga149", "which": "bonded to the added O", "place": "0.6 Å into the GaN from interface 1", "bonds_angstrom": {"N123": 1.949, "N135": 1.988, "O267": 2.218}, "bond_angles_degrees": [103, 105, 106], "iao_charge": 0.7, "Ga 2p shift, eV": {"HSE06": 0.35, "r²SCAN": 0.27}, "change_eV": {"HSE06": -0.36, "r²SCAN": -0.37}}, {"atom": "O152", "which": "4.1 Å from the defect's centre", "place": "0.9 Å into the amorphous SiO₂ from interface 1", "bonds_angstrom": {"Si201": 1.595, "Ga148": 1.804}, "bond_angles_degrees": [126], "iao_charge": -0.86, "O 1s shift, eV": {"HSE06": -1.6, "r²SCAN": -1.62, "PBEsol": -1.57}, "parts_of_PBEsol's_shift_eV": {"initial_state": -0.52, "final_state": -1.05}, "change_eV": {"HSE06": -0.91, "r²SCAN": -0.87, "PBEsol": -0.85}, "parts_of_PBEsol's_change_eV": {"initial_state": -1.1, "final_state": 0.25}}], "near_atoms_angstrom": {"O267": [0.0, 0.0, 0.0], "Ga118": [0.1, 0.02, -1.97], "Ga147": [-1.2, 1.39, 0.79], "Ga146": [-0.36, -1.87, 0.68], "Ga149": [2.0, 0.53, 0.8], "O247": [0.04, -1.85, 2.41], "N131": [-2.94, 0.78, 0.13], "N101": [-0.38, -1.76, -2.53], "N102": [-1.22, 1.29, -2.56], "N134": [-0.66, 3.09, 0.01], "N128": [-2.17, -2.3, 0.18], "N130": [0.96, -3.06, -0.05], "O241": [-1.05, 1.65, 2.57], "N104": [1.85, 0.54, -2.59], "N123": [3.19, -0.73, -0.11], "N135": [2.41, 2.32, 0.05], "Ga116": [-2.96, 0.75, -1.89], "O152": [2.71, -2.0, 2.3]}, "PBEsol's initial-state changes of the near atoms' lines, with no hole, eV": {"Ga118 2p": 0.27, "Ga147 2p": 0.38, "Ga146 2p": 0.34, "Ga149 2p": -0.21, "O247 1s": 0.1, "N131 1s": 0.16, "N101 1s": 0.13, "N102 1s": 0.14, "N134 1s": 0.19, "N128 1s": 0.22, "N130 1s": 0.04, "O241 1s": 0.18, "N104 1s": 0.11, "N123 1s": 0.2, "N135 1s": -0.26, "Ga116 2p": 0.1}}, {"charge": "−1", "net_spin_moment_mu_B": 0, "Fermi levels at which our DFT code's HSE06 has it lowest of the charges that stayed at the defect, in eV over the valence edge of GaN where that layer comes nearest, in a gap of 3.21 eV": [3.04, 3.21], "place": "1.4 Å into the GaN from interface 1", "new_bonds_angstrom": {"Ga118–O267": 1.92, "Ga146–O267": 1.95, "Ga147–O267": 1.94}, "broken_bonds_angstrom": {"Ga149–O152": 3.02}, "atoms_with_a_hole": [{"atom": "O267", "which": "added", "place": "1.4 Å into the GaN from interface 1", "bonds_angstrom": {"Ga118": 1.916, "Ga147": 1.937, "Ga146": 1.946}, "bond_angles_degrees": [115, 118, 118], "iao_charge": -0.73, "O 1s shift, eV": {"HSE06": -1.05, "r²SCAN": -1.07, "PBEsol": -1.0}, "parts_of_PBEsol's_shift_eV": {"initial_state": 0.93, "final_state": -1.93}}, {"atom": "Ga149", "which": "2.6 Å from the defect's centre", "place": "0.2 Å into the GaN from interface 1", "bonds_angstrom": {"N123": 2.182, "N135": 2.207}, "bond_angles_degrees": [94], "iao_charge": 0.4, "Ga 2p shift, eV": {"HSE06": -1.22, "r²SCAN": -1.2, "PBEsol": -1.12}, "parts_of_PBEsol's_shift_eV": {"initial_state": -1.3, "final_state": 0.18}, "change_eV": {"HSE06": -1.92, "r²SCAN": -1.83, "PBEsol": -1.7}, "parts_of_PBEsol's_change_eV": {"initial_state": -1.67, "final_state": -0.03}}, {"atom": "O152", "which": "4.3 Å from the defect's centre", "place": "1.0 Å into the amorphous SiO₂ from interface 1", "bonds_angstrom": {"Si201": 1.593, "Ga148": 1.807}, "bond_angles_degrees": [125], "iao_charge": -0.87, "O 1s shift, eV": {"HSE06": -2.13, "r²SCAN": -2.13, "PBEsol": -2.04}, "parts_of_PBEsol's_shift_eV": {"initial_state": -1.02, "final_state": -1.02}, "change_eV": {"HSE06": -1.44, "r²SCAN": -1.38, "PBEsol": -1.33}, "parts_of_PBEsol's_change_eV": {"initial_state": -1.6, "final_state": 0.27}}], "near_atoms_angstrom": {"O267": [0.0, 0.0, 0.0], "Ga118": [0.27, 0.07, -1.9], "Ga147": [-1.01, 1.42, 0.83], "Ga146": [-0.19, -1.79, 0.73], "Ga149": [2.21, 0.64, 1.26], "N131": [-2.78, 0.84, 0.18], "N128": [-2.01, -2.26, 0.23], "N101": [-0.2, -1.71, -2.5], "N102": [-1.05, 1.35, -2.52], "O247": [0.2, -1.86, 2.47], "N134": [-0.48, 3.14, 0.06], "N130": [1.13, -3.0, 0.0], "O241": [-0.95, 1.71, 2.62], "N104": [2.02, 0.59, -2.54], "Ga116": [-2.78, 0.81, -1.83], "N123": [3.38, -0.67, -0.03], "Ga113": [-1.97, -2.22, -1.79], "O152": [2.9, -2.08, 2.39]}, "PBEsol's initial-state changes of the near atoms' lines, with no hole, eV": {"Ga118 2p": -0.26, "Ga147 2p": -0.16, "Ga146 2p": -0.24, "Ga149 2p": -1.67, "N131 1s": -0.32, "N128 1s": -0.25, "N101 1s": -0.29, "N102 1s": -0.27, "O247 1s": -0.35, "N134 1s": -0.2, "N130 1s": -0.42, "O241 1s": -0.29, "N104 1s": -0.32, "Ga116 2p": -0.26, "N123 1s": -0.74, "Ga113 2p": -0.21}}], "agreement_of_the_functionals_on_the_changes": {"margin": 0.1, "all methods": {"on_each_atom's_sign": {"agree": 6, "disagree": 0}, "on_each_pair's_order": {"agree": 15, "disagree": 0}}, "r²SCAN against HSE06": {"on_each_atom's_sign": {"agree": 6, "disagree": 0}, "on_each_pair's_order": {"agree": 15, "disagree": 0}, "mean_difference": 0.0167, "mean_absolute_difference_as_percent_of_the_mean_size": 4.4, "mean_absolute_difference_in_changes_between_atoms_as_percent_of_their_mean_size": 4.7}, "PBEsol against HSE06": {"on_each_atom's_sign": {"agree": 5, "disagree": 0}, "on_each_pair's_order": {"agree": 10, "disagree": 0}, "mean_difference": 0.04, "mean_absolute_difference_as_percent_of_the_mean_size": 9.6, "mean_absolute_difference_in_changes_between_atoms_as_percent_of_their_mean_size": 10.7}}, "median minutes for one hole on 32 CPUs, with each functional starting from the last one's orbitals": {"PBEsol": 6.6, "r²SCAN": 6.4, "HSE06": 54.5}, "run_times": ["single points of the ground state in VASP, in PBEsol, then r²SCAN, then HSE06, 4 runs (266 atoms): 4,161 to 8,586 s each on 32 vCPUs (AMD EPYC, Intel Xeon).", "single points with a core hole in VASP, in PBEsol, then r²SCAN, then HSE06, 15 runs (266 atoms): 2,601 to 7,988 s each on 32 vCPUs (AMD EPYC, Intel Xeon).", "single points with a core hole in VASP, in PBEsol, then r²SCAN (266 atoms): 1,566 s on 32 vCPUs (Intel Xeon)."]}